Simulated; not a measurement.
{"formula": "ScPd2In", "space_group": "Fm-3m", "property": "surface energy and work function", "of": {"face": "(1 0 0)", "termination": "half a plane of Pd, with ScIn at 1.63 Å beneath it as cut"}, "method": {"name": "r²SCAN on a slab", "program": "dft", "known_error": "In our r²SCAN tests, work functions were 0.2 eV too low on average and up to 0.7 (37 faces of 16 crystals), and five elements' mean surface energies within 21% of measurement; compounds' are untested."}, "notes": ["The surface stress is rough: in our test on one face of a metal, it went from 0.8 to 1.9 N/m with the mesh and the thickness.", "The cut leaves half of one plane on each side, and a face that ends in a whole plane can have very different values.", "The cut breaks 18.8 Pd–In (2.83 Å), 18.8 Pd–Pd (3.27 Å), 18.8 Sc–Pd (2.83 Å) and 9.4 Sc–In (3.27 Å) bonds per nm², for the two new faces together.", "The slab is bare and stoichiometric. A learned potential (PET-OMat) chose its cut and starting positions, from which r²SCAN relaxed it. A reconstruction may have been missed, and no other thickness was tried."], "values": {"surface_energy_J_per_m2": 1.59, "work_function_eV": 4.28, "tensile_surface_stress_averaged_over_directions_N_per_m": 1.4, "outer_atoms_move_out_from_slab_middle_A": {"Pd": -0.22}}, "structure": {"cell": {"a": 6.531}, "sites": [["Sc", "4a", 0, 0, 0], ["Pd", "8c", 0.25, 0.25, 0.25], ["In", "4b", 0.5, 0.5, 0.5]], "relaxed_in": "r²SCAN", "starting_structure": "a calculated one from the Materials Project", "slab": {"atoms": 40, "thickness_A": 16.3, "surface_cell": {"a": 6.53, "b": 6.53, "gamma": 90.0}}}, "ground_state": {"method": "r²SCAN", "program": "dft", "energy_above_hull_meV_per_atom": 0, "magnetic_order": "none"}, "notes_on_the_results": {"notes": ["Another cut of this face gives 1.6 J/m², as the mean of its two sides."]}, "run_times": {"this_property": ["The learned potential PET-OMat, first guess at the structure, which DFT may not use (4 atoms): 10 s on 4 vCPUs (AMD EPYC).", "The learned potential PET-OMat, screening and relaxations of candidate slabs, 3 runs (at most 112 atoms): from 20 s (1 face) to 63 s (8 faces) on 16 vCPUs (AMD EPYC), summing to 1.9 min.", "r²SCAN relaxation in a fixed cell, 6 runs (cell with vacuum): from 18 s (16 atoms, 64 k-points, 5 steps) to 1.7 min (32 atoms, 40 k-points, 5 steps) on 16 vCPUs (AMD EPYC), summing to 4.8 min.", "r²SCAN single point, 6 runs: from 19 s (20 atoms, 144 k-points, cell with vacuum) to 73 s (32 atoms, 84 k-points, cell with vacuum) on 16 vCPUs (AMD EPYC), summing to 4.7 min.", "r²SCAN single point, 5 runs: from 27 s (4 atoms, 2,592 k-points) to 66 s (4 atoms, 3,132 k-points) on 4 vCPUs (AMD EPYC), summing to 3.5 min.", "Together these used 3.3 vCPU-hours.", "These runs were for 6 cuts of its faces together."]}}